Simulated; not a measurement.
{"formula": "Sr4CaO5", "space_group": "I4/m", "property": "Seebeck coefficient against doping and temperature", "of": {"carriers": "electrons"}, "method": {"name": "Boltzmann equation at a constant relaxation time, on r²SCAN's bands with spin–orbit coupling", "program": "The DFT code and BoltzTraP2 26.3.1"}, "notes": ["BoltzTraP2 interpolated the bands from 302 k-points that symmetry leaves distinct, and misses further points near the edges by about 3 meV.", "Each mass is that of one parabolic band with as many electrons and the same conductivity or Seebeck coefficient.", "The values without an axis are for grains of all orientations side by side.", "While one sign of carrier conducts, the coefficient depends on how the relaxation time changes with energy, and not on its length. The second set of values has scattering in proportion to the density of states, which in doped crystals missed measurements by more, nearly always falling short, and sometimes had the wrong sign.", "The highest power factor is sought among the dopings of 10¹⁷ to 10²¹ per cm³ that give the coefficient the carriers' own sign, and leave the Fermi level within 0.5 eV of the gap.", "Doping only moves the Fermi level in the static crystal's bands, which is crude at 10²¹ per cm³. Phonon drag and polarons are left out, and whether the crystal can be so doped or so heated isn't calculated.", "The remaining notes are on the crystal's structure and ground state.", "The gap in r²SCAN is typically 20 to 30% too narrow, by our tests."], "caution": "Some of these results are doubtful; see the notes after them.", "values": {"net_doping_per_cm3": [1e+18, 1e+19, 1e+20, 1e+21], "seebeck_coefficient_microvolt_per_K": {"300 K": [-521, -325, -144, -36], "600 K": [-611, -414, -222, -68], "900 K": [-662, -464, -269, -96]}, "seebeck_coefficient_with_scattering_by_density_of_states_microvolt_per_K": {"300 K": [-468, -274, -108, -23], "600 K": [-564, -366, -180, -43], "900 K": [-616, -418, -226, -65]}, "seebeck_coefficient_by_axis_microvolt_per_K": {"a": {"300 K": [-523, -327, -145, -36], "600 K": [-612, -415, -223, -65], "900 K": [-661, -463, -268, -92]}, "c": {"300 K": [-517, -321, -143, -38], "600 K": [-609, -412, -221, -73], "900 K": [-663, -465, -270, -104]}}, "conductivity_over_relaxation_time_1e18_per_ohm_m_s": {"300 K": [0.052, 0.52, 5.2, 51], "600 K": [0.052, 0.52, 5.1, 50], "900 K": [0.051, 0.51, 5.1, 48]}, "conductivity_over_relaxation_time_by_axis_1e18_per_ohm_m_s": {"a": {"300 K": [0.051, 0.51, 5.2, 51], "600 K": [0.051, 0.51, 5.1, 49], "900 K": [0.051, 0.5, 5.0, 47]}, "c": {"300 K": [0.055, 0.54, 5.3, 50], "600 K": [0.053, 0.53, 5.2, 50], "900 K": [0.052, 0.52, 5.1, 49]}}, "fermi_level_above_the_conduction_band_bottom_eV": {"300 K": [-0.09, -0.03, 0.06, 0.29], "600 K": [-0.23, -0.12, 0.02, 0.28], "900 K": [-0.4, -0.22, -0.03, 0.27]}, "conductivity_mass_in_electron_masses": {"300 K": [0.54, 0.54, 0.54, 0.55], "600 K": [0.55, 0.55, 0.55, 0.57], "900 K": [0.55, 0.55, 0.56, 0.59]}, "seebeck_mass_in_electron_masses": {"300 K": [1.2, 1.2, 1.2, 1.2], "600 K": [1.2, 1.2, 1.2, 1.2], "900 K": [1.2, 1.2, 1.2, 1.1]}, "highest_power_factor_over_relaxation_time_1e10_W_per_m_K2_s": {"300 K": 11, "600 K": 30, "900 K": 51}, "doping_at_that_power_factor_per_cm3": {"300 K": 1e+20, "600 K": 3e+20, "900 K": 5e+20}, "seebeck_coefficient_at_that_power_factor_microvolt_per_K": {"300 K": -132, "600 K": -137, "900 K": -148}, "gap_of_these_bands_eV": 3.85}, "structure": {"cell": {"a": 8.044, "c": 5.101}, "sites": [["Sr", "8h", 0.2021, 0.3995, 0], ["Ca", "2a", 0, 0, 0], ["O", "2b", 0, 0, 0.5], ["O", "8h", 0.0952, 0.7102, 0]], "relaxed_in": "r²SCAN", "starting_structure": "a calculated one from the Alexandria database"}, "ground_state": {"method": "r²SCAN", "program": "dft", "energy_above_hull_meV_per_atom": 20, "magnetic_order": "none"}, "notes_on_the_results": {"notes": ["The bands have a gap of 3.85 eV, against a gap of 3.87 eV without spin–orbit coupling.", "Within 0.3 eV of their bottom, the conduction bands have minima at the zone-boundary point k = (0.5, 0.5, 0) (2 valleys) and at the zone-boundary point k = (1, 0, 0) (one valley, 0.01 eV higher). Here k is in the reciprocal axes of the conventional cell. Valleys with a barrier of under 15 meV between them count as one."], "on_the_method": {"known_error": "In our only tests with gaps over 1 eV in r²SCAN, on three oxides and TiCoSb, whose gaps reach 2.2 eV, it fell short of all 14 measured coefficients, typically by a third."}}, "run_times": {"this_property": ["r²SCAN+SOC single point with band energies, 3 runs (10 atoms, 48 k-points): from 20 s (bands at 42 k-points) to 38 s (bands at 118 k-points) on 16 vCPUs (AMD EPYC), summing to 80 s.", "BoltzTraP2, band interpolation and Boltzmann transport (10 atoms, 17 bands, 302 irreducible k-points): 9 s on 4 vCPUs (Intel Xeon).", "BoltzTraP2, band interpolation and search for valleys (10 atoms, 17 bands, 302 irreducible k-points): 4 s on 4 vCPUs (Intel Xeon).", "Together these used 22 vCPU-minutes."]}}